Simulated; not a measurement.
{"formula": "Sr4BiNTe", "space_group": "I4mm", "property": "refractive index and optical absorption", "method": {"name": "r²SCAN+rVV10 by independent particles, moved to HSE06's gap, without excitons, local fields, phonons or spin–orbit coupling", "program": "dft", "known_error": "In our tests on 54 crystals with direct gaps over 1.2 eV, it missed the refractive index measured below the gap by 3% on average, while Abbe numbers were about a quarter too high, and absorption near the edge was often only half the measured."}, "notes": ["If p, d or f levels of Bi and Te form a band edge, spin–orbit coupling mixes them, which can brighten a weak or forbidden transition, though not one that parity forbids, and can shrink the spread between polarisations.", "The onsets share the error of HSE06's gap. In our tests on 56 compounds of Tl, Pb or Bi, HSE06 without spin–orbit coupling missed the measured gap by 0.5 eV on average, and was usually too wide.", "Coordinates of k are in the reciprocal axes of the conventional cell.", "The remaining notes are on the crystal's structure and ground state.", "Without spin–orbit coupling, the gap in r²SCAN+rVV10 of a compound of Pb, Bi or Po can be far wider than the real one, as it is in PbTe and Bi₂Te₃.", "With spin–orbit coupling a gap in r²SCAN+rVV10 is usually too narrow, so it needn't be nearer the real one than the gap without."], "caution": "Some of these results are doubtful; see the notes after them.", "values": {"refractive_index_at_long_wavelengths": 2.6, "electronic_permittivity": 6.77, "refractive_index_at_589_nm": 3.09, "refractive_index_at_589_nm_by_polarisation": {"across c": 3.18, "along c": 2.9}, "birefringence_at_long_wavelengths": 0.058, "birefringence_at_589_nm": 0.286, "abbe_number": null, "onset_of_direct_absorption_at_1_per_μm_eV": 1.95, "onset_above_band_gap_eV": 0.6, "onset_of_direct_absorption_at_10_per_μm_eV": 2.71, "direct_absorption_at_589_nm_per_μm": 4.1, "efficiency_of_an_ideal_solar_cell_0.5_μm_thick_by_direct_absorption_percent": 16.9}, "structure": {"cell": {"a": 5.073, "c": 17.073}, "sites": [["Sr", "2a", 0, 0, 0], ["Sr", "2a", 0, 0, 0.3198], ["Sr", "4b", 0, 0.5, 0.1603], ["Bi", "2a", 0, 0, 0.8003], ["N", "2a", 0, 0, 0.1457], ["Te", "2a", 0, 0, 0.5173]], "relaxed_in": "r²SCAN+rVV10", "starting_structure": "a calculated one, made by putting other elements into a structure from the Materials Project or the Crystallography Open Database and relaxing it with the learned potential PET-OMat"}, "ground_state": {"method": "r²SCAN+rVV10", "program": "dft", "energy_above_hull_meV_per_atom": 31, "magnetic_order": "none"}, "notes_on_the_results": {"notes": ["Every transition is moved up by 0.56 eV, which makes the least direct gap 1.60 eV, as in HSE06. The band gap in HSE06 is 1.34 eV, and without phonons nothing is absorbed between the two.", "The transition across r²SCAN+rVV10's least direct gap, at the zone-boundary point k = (0, 0, 1), is weak: its Kane energy 2|p|²/m is 0.01 eV, as a mean over polarisations (0.02 across c and 0.00 along c). That is summed over the 2 transitions within about 0.03 eV of the lowest. The first transition at that point whose mean Kane energy is 1 eV or more lies 0.34 eV higher.", "Direct absorption that is under 1 per μm, but can still matter in a thick piece, begins at the least direct gap of 1.60 eV.", "Some polarisation reaches 1 per μm at 1.93 eV, and at 2.30 eV all of them do, a spread of 0.38 eV. By axis, it is first reached at 1.93 eV across c and 2.30 eV along c.", "Up to 9 eV, the mean ε₂, smoothed, has a peak of 9.3 at 4.3 eV.", "Light of 589 nm lies above the direct gap, so the index there is the real part of a complex one, which we haven't tested and which can change fast with the wavelength. The mean index rises by 0.1780 from 656 to 486 nm, for an Abbe number of 11.7, which doesn't count, since the crystal absorbs at or near those wavelengths.", "Sunlight (AM1.5G) offers 35.0 mA/cm² above the band gap of 1.34 eV, of which a film 500 nm thick on a mirror, with no reflection at its front, absorbs 17.9 by direct transitions. With only the radiative loss of a perfect absorber with that gap, a film's efficiency would be 16.9%.", "Spin–orbit coupling, which is left out, narrows the least direct gap by 0.44 eV, and may move the onsets by as much. The absorption at 589 nm could then be much stronger. A solar cell's efficiency could be far from this one."]}, "run_times": {"this_property": ["HSE06 single point with band energies (7 atoms, 64 k-points, bands at 1 k-point): 23 s on 16 vCPUs (AMD EPYC).", "r²SCAN+rVV10 single point with independent-particle optics, 2 runs (7 atoms, 147 k-points): 24 s (1 k-point for the optics, 32 empty bands) and 1.9 min (59 empty bands) on 4 vCPUs (AMD EPYC).", "Together these used 15 vCPU-minutes."]}}